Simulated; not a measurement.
{"material": "Al on β-Ga₂O₃(100)", "family": "contacts to zinc oxide and gallium oxide", "design": {"semiconductor": "beta-Ga2O3", "face": "(100)", "contact": "Al"}, "name": "Al on β-Ga₂O₃(100)", "semiconductor": "beta-Ga2O3", "semiconductor_face": "(100)", "contact": "Al", "contact_structure": "fcc", "contact_space_group": "Fm-3m", "spin": "none, so any magnetic order is left out", "terminating_element": null, "segregated_element": null, "method": "Periodic cells of alternating semiconductor and contact, each with two interfaces and its own orientation of the contact, which takes the strain. The learned potential PET-MAD chose each cell's endings and arrangement. The DFT code then relaxed all but the semiconductor's middle in r²SCAN (PAW, 480 eV). A barrier joins r²SCAN's Fermi level to the bulk's HSE06 band edges through the electrostatic potential in that middle. It and the interface energy are means of the cell's two interfaces. The interface energy is against the bulk semiconductor and the strained contact, whose strain energy is the learned potential's, at the chemical potentials given, which are in the middle of any range that is left free, and against the pure element for any added atoms. That with no reservoir has each cell at the potentials that favour it least, of those that the two crystals allow. A relaxation has settled once its forces are under 0.12 eV/Å and the next step promises under 0.03 eV, or once they are under 0.35 eV/Å and two steps have gained under 0.03 eV.", "check_against_measurements": {"summary": "This method failed its comparison with measurements on such contacts. Against published electron barriers of 28 contacts on ZnO and β-Ga₂O₃, it was 0.57 eV off (root mean square), and 0.28 eV too low on average. The difference between two contacts was 0.75 eV off, which is worse than the 0.25 eV of predicting none, as it makes barriers vary with the metal far more than measured ones do. Compounds and interface energies are unchecked. That comparison came before the search was made to favour stoichiometric faces, and a rerun of most of its cases was still worse than predicting none. The calculated gaps of ZnO and β-Ga₂O₃ are only 2.50 and 4.19 eV, against a measured 3.35 (as quoted in Allen's thesis, University of Canterbury, 2008) and 4.88 (as quoted by Mock et al., Physical Review B 96, 245205, 2017), so hole barriers are probably too low. So these values are this method's, and aren't known to be a real contact's.", "properties": {}}, "notes": ["every interface is clean and at 0 K; the search lets the outer 3 to 4 Å of each crystal mix, which for a reactive metal can take up most or all of the contact, as that may be only 11 Å thick", "the search is short and can miss the lowest arrangement, and the barriers have no image lowering or band bending", "the k-mesh is shifted to leave out the zone's centre, so states at a band's very edge aren't sampled; a negative barrier means that the Fermi level lies in the band, and its size is rough", "in choosing the cells, any more or less O than a stoichiometric face has was priced at whichever end of the semiconductor's range of chemical potentials favours it least"], "caution": "Some of these results are doubtful; see the notes after them.", "electron_barrier_eV": -0.26, "hole_barrier_eV": 4.45, "hse06_band_gap_eV": 4.19, "interface_energy_J_per_m2": -4.44, "interface_energy_with_no_reservoir_J_per_m2": -1.87, "values_are": "means over the cells", "cells_without_a_result": 0, "barrier_standard_error_eV": 0.19, "barrier_standard_error_is": "from the 0.27 eV by which such a contact's cells usually scatter", "chemical_potentials_against_the_elements_eV": {"Ga": -2.61, "O": -1.74, "Al": 0.0}, "cells": [{"contact_face": "(110)", "contact_strains_percent": [6.0, -1.6], "area_angstrom2": 70.6, "formula": "Al52Ga69O115", "electron_barrier_eV": -0.37, "hole_barrier_eV": 4.55, "interface_energy_J_per_m2": -4.18, "k_mesh": [4, 4, 1], "largest_force_eV_per_angstrom": 0.05, "relaxation_settled": true, "thickest_mixed_layer_angstrom": 3.5, "contact_atoms": 52, "contact_atoms_over_3.6_angstrom_from_the_semiconductors": 17, "structure_from_the_learned_potential": {"lattice_angstrom": [[6.077, 5.808, 0.0], [-6.077, 5.808, 0.0], [3.174, -0.162, 40.556]], "species": ["Al", "Al", "Al", "Al", "Al", "Al", "Al", "Ga", "Al", "Ga", "Al", "Al", "Ga", "Ga", "Al", "O", "O", "Al", "O", "Al", "Al", "Al", "O", "O", "Al", "O", "Al", "O", "O", "O", "O", "Al", "O", "O", "O", "O", "O", "Ga", "O", "Ga", "O", "O", "Ga", "Ga", "Ga", "Ga", "Ga", "Ga", "O", "O", "O", "O", "O", "O", "O", "O", "Ga", "Ga", "Ga", "Ga", "Ga", "Ga", "O", "Ga", "Ga", "O", "O", "O", "O", "O", "O", "O", "O", "O", "O", "O", "O", "O", "O", "O", "Ga", "Ga", "Ga", "Ga", "Ga", "Ga", "Ga", "Ga", "O", "O", "O", "O", "O", "O", "O", "O", "Ga", "Ga", "Ga", "Ga", "Ga", "Ga", "Ga", "Ga", "O", "O", "O", "O", "O", "O", "O", "O", "O", "O", "O", "O", "O", "O", "O", "O", "Ga", "Ga", "Ga", "Ga", "Ga", "Ga", "Ga", "Ga", "O", "O", "O", "O", "O", "O", "O", "O", "Ga", "Ga", "Ga", "Ga", "Ga", "Ga", "Ga", "Ga", "O", "O", "O", "O", "O", "O", "O", "O", "O", "O", "O", "O", "O", "O", "O", "O", "Ga", "Ga", "Ga", "Ga", "Ga", "Ga", "Ga", "Ga", "O", "O", "O", "O", "O", "O", "O", "O", "Ga", "Ga", "Ga", "Ga", "Ga", "Ga", "Ga", "Ga", "O", "O", "O", "O", "O", "O", "O", "O", "O", "Al", "Al", "O", "O", "O", "Al", "Al", "O", "O", "Al", "Al", "O", "O", "Al", "O", "Ga", "Al", "Al", "Al", "Al", "Al", "Al", "Al", "Al", "Al", "Al", "Al", "Al", "Al", "Al", "Al", "Al", "Al", "Al", "Al", "Al", "Al", "Al", "Al", "Al", "Al", "Al", "Al"], "cartesian_positions_angstrom": [[0.269, 3.277, -18.062], [2.951, 6.124, -17.849], [1.062, 8.217, -17.731], [-3.812, 7.146, -17.752], [-1.906, 5.178, -17.796], [-1.012, 10.086, -17.649], [-1.988, 2.479, -16.796], [-1.295, 7.574, -16.27], [-4.956, 5.113, -16.172], [2.614, 3.876, -16.228], [-0.354, 4.646, -15.703], [0.714, 1.982, -15.712], [1.367, 6.688, -15.665], [4.574, 6.032, -15.586], [-2.999, 3.335, -14.633], [-4.446, 4.406, -14.517], [-1.54, 4.347, -14.334], [-1.802, 8.076, -13.705], [-2.656, 6.525, -13.185], [0.675, 10.24, -13.021], [1.569, 1.578, -13.028], [1.44, 7.117, -12.995], [2.982, 8.299, -13.016], [-0.107, 8.602, -12.966], [4.335, 6.681, -12.97], [2.893, 3.091, -12.876], [-1.444, 5.27, -12.852], [0.063, 0.257, -12.855], [0.374, 3.009, -12.751], [0.259, 5.736, -12.785], [2.769, 5.808, -12.763], [1.61, 4.416, -12.717], [1.475, 10.078, -11.311], [-1.666, 4.398, -11.241], [-1.543, 1.557, -11.164], [1.644, 1.552, -11.089], [1.456, 7.459, -11.064], [-3.055, 2.938, -10.994], [-1.47, 10.018, -10.934], [0.038, 2.834, -10.902], [-1.521, 7.409, -10.906], [1.595, 4.234, -10.866], [-2.947, 8.729, -10.774], [-0.095, 8.655, -10.77], [-4.554, 5.778, -10.11], [1.53, 5.877, -9.986], [4.569, 5.796, -10.001], [-1.549, 5.838, -9.942], [-3.045, 2.944, -9.069], [0.044, 0.073, -9.062], [-0.034, 2.89, -9.032], [-3.097, 5.768, -9.023], [3.056, 5.95, -9.014], [-0.0, 5.833, -9.014], [0.033, 8.72, -8.897], [3.043, 2.868, -8.886], [-1.547, 2.915, -7.928], [1.486, 2.916, -7.889], [1.567, 8.738, -7.869], [-1.506, 8.731, -7.827], [0.014, 11.567, -7.048], [3.039, 5.757, -7.037], [-1.527, 4.526, -7.081], [-3.049, 5.74, -7.031], [-0.003, 5.737, -7.029], [1.513, 4.542, -7.074], [4.567, 4.57, -7.067], [-4.552, 4.532, -7.014], [4.561, 7.164, -6.95], [1.538, 7.15, -6.932], [-1.517, 7.125, -6.927], [-4.574, 7.148, -6.93], [-3.036, 5.959, -5.087], [-0.006, 0.151, -5.09], [0.004, 5.955, -5.09], [3.04, 5.956, -5.09], [-3.038, 8.578, -4.931], [0.0, 2.77, -4.931], [0.0, 8.578, -4.931], [3.038, 8.578, -4.931], [-1.519, 7.369, -4.864], [1.519, 1.561, -4.864], [1.519, 7.369, -4.864], [-1.519, 1.561, -4.864], [-3.038, 4.38, -4.054], [0.0, 10.188, -4.054], [0.0, 4.38, -4.054], [3.038, 4.38, -4.054], [-1.519, 4.423, -3.02], [-4.557, 4.423, -3.02], [1.519, 4.423, -3.02], [4.557, 4.423, -3.02], [-1.519, 7.234, -2.931], [-4.557, 7.234, -2.931], [1.519, 7.234, -2.931], [4.557, 7.234, -2.931], [0.0, 7.276, -1.897], [-3.038, 7.276, -1.897], [3.038, 7.276, -1.897], [0.0, 1.469, -1.897], [-1.519, 4.288, -1.087], [1.519, 10.096, -1.087], [1.519, 4.288, -1.087], [-1.519, 10.096, -1.087], [0.0, 3.079, -1.02], [-3.038, 3.079, -1.02], [3.038, 3.079, -1.02], [0.0, 8.886, -1.02], [0.0, 5.69, -0.913], [-3.038, 5.69, -0.913], [3.038, 5.69, -0.913], [0.0, 11.498, -0.913], [-1.519, 4.504, 0.913], [-4.557, 4.504, 0.913], [1.519, 4.504, 0.913], [4.557, 4.504, 0.913], [-1.519, 7.116, 1.02], [-4.557, 7.116, 1.02], [1.519, 7.116, 1.02], [4.557, 7.116, 1.02], [0.0, 5.907, 1.087], [-3.038, 5.907, 1.087], [3.038, 5.907, 1.087], [0.0, 0.099, 1.087], [-1.519, 2.918, 1.897], [1.519, 8.726, 1.897], [1.519, 2.918, 1.897], [-1.519, 8.726, 1.897], [0.0, 2.961, 2.931], [-3.038, 2.961, 2.931], [3.038, 2.961, 2.931], [0.0, 8.769, 2.931], [0.0, 5.772, 3.02], [-3.038, 5.772, 3.02], [3.038, 5.772, 3.02], [0.0, 11.58, 3.02], [1.519, 5.814, 4.054], [-1.519, 5.814, 4.054], [4.557, 5.814, 4.054], [-4.557, 5.814, 4.054], [0.0, 2.826, 4.864], [3.038, 8.634, 4.864], [-3.038, 8.634, 4.864], [0.0, 8.634, 4.864], [1.519, 1.616, 4.931], [-1.519, 1.616, 4.931], [-1.519, 7.424, 4.931], [1.519, 7.424, 4.931], [1.518, 4.235, 5.089], [-1.515, 4.234, 5.087], [-1.518, 10.043, 5.09], [1.516, 10.043, 5.089], [-3.04, 3.052, 6.924], [3.035, 3.049, 6.929], [-0.001, 8.855, 6.938], [0.005, 3.043, 6.941], [-3.042, 5.636, 7.044], [-0.0, 5.641, 7.046], [3.04, 5.633, 7.051], [-0.002, 11.449, 7.056], [-1.518, 4.439, 7.038], [-4.562, 4.439, 7.043], [1.516, 4.438, 7.043], [4.559, 4.436, 7.046], [3.046, 7.267, 7.833], [-3.045, 7.265, 7.839], [-0.008, 7.262, 7.856], [0.004, 1.454, 7.869], [1.533, 7.288, 8.921], [-1.542, 7.271, 8.935], [4.544, 7.284, 8.937], [-4.54, 7.26, 8.951], [-1.518, 4.342, 9.036], [-1.518, 10.134, 9.056], [1.52, 4.348, 9.054], [1.517, 10.166, 9.06], [-3.031, 4.425, 10.016], [3.04, 4.392, 10.034], [-0.005, 4.325, 10.065], [-0.002, 10.143, 10.083], [1.421, 7.2, 10.777], [-1.456, 7.243, 10.812], [-1.447, 1.444, 10.817], [-4.652, 7.224, 10.83], [-0.003, 8.536, 11.023], [-0.0, 2.736, 11.029], [-0.022, 5.927, 11.03], [-3.081, 8.575, 11.044], [-0.013, 0.126, 11.06], [3.062, 8.654, 11.053], [3.06, 5.957, 11.125], [-2.975, 5.905, 11.226], [1.658, 7.26, 12.796], [2.924, 8.608, 12.825], [-3.107, 8.583, 12.862], [-4.414, 7.263, 12.94], [-1.698, 7.422, 12.961], [4.349, 7.394, 12.945], [3.0, 6.007, 13.148], [-2.996, 5.955, 13.234], [3.039, 4.334, 13.416], [-3.768, 4.309, 13.45], [-0.014, 7.221, 13.734], [-0.028, 1.375, 13.866], [5.771, 5.528, 14.616], [0.672, 8.456, 14.846], [1.108, 10.202, 14.925], [2.975, 6.486, 14.932], [-0.588, 5.312, 15.265], [4.266, 5.507, 15.835], [0.291, 2.958, 15.877], [-3.059, 6.368, 15.931], [1.742, 7.374, 15.978], [3.267, 3.163, 16.906], [-3.767, 4.088, 17.301], [1.228, 5.034, 17.335], [-0.857, 6.974, 17.37], [-1.792, 2.171, 17.379], [0.772, 2.58, 18.505], [3.83, 5.56, 18.537], [-1.276, 4.553, 18.729], [1.727, 7.474, 18.707], [-3.318, 6.482, 18.641], [-0.249, 9.452, 18.424], [-1.802, 2.138, 20.07], [1.217, 5.066, 20.028], [-3.815, 4.09, 20.054], [-0.819, 7.006, 20.067], [0.248, 0.216, 19.868], [3.272, 3.146, 19.746], [1.777, 7.511, 21.504], [-1.282, 4.601, 21.533], [-0.219, 9.434, 21.276], [-3.339, 6.491, 21.438], [3.719, 5.531, 21.307], [0.704, 2.621, 21.236]]}, "structure_relaxed_in_r2scan": {"lattice_angstrom": [[6.077, 5.808, 0.0], [-6.077, 5.808, 0.0], [3.152, -0.268, 40.573]], "species": ["Al", "Al", "Al", "Al", "Al", "Al", "Al", "Ga", "Al", "Ga", "Al", "Al", "Ga", "Ga", "Al", "O", "O", "Al", "O", "Al", "Al", "Al", "O", "O", "Al", "O", "Al", "O", "O", "O", "O", "Al", "O", "O", "O", "O", "O", "Ga", "O", "Ga", "O", "O", "Ga", "Ga", "Ga", "Ga", "Ga", "Ga", "O", "O", "O", "O", "O", "O", "O", "O", "Ga", "Ga", "Ga", "Ga", "Ga", "Ga", "O", "Ga", "Ga", "O", "O", "O", "O", "O", "O", "O", "O", "O", "O", "O", "O", "O", "O", "O", "Ga", "Ga", "Ga", "Ga", "Ga", "Ga", "Ga", "Ga", "O", "O", "O", "O", "O", "O", "O", "O", "Ga", "Ga", "Ga", "Ga", "Ga", "Ga", "Ga", "Ga", "O", "O", "O", "O", "O", "O", "O", "O", "O", "O", "O", "O", "O", "O", "O", "O", "Ga", "Ga", "Ga", "Ga", "Ga", "Ga", "Ga", "Ga", "O", "O", "O", "O", "O", "O", "O", "O", "Ga", "Ga", "Ga", "Ga", "Ga", "Ga", "Ga", "Ga", "O", "O", "O", "O", "O", "O", "O", "O", "O", "O", "O", "O", "O", "O", "O", "O", "Ga", "Ga", "Ga", "Ga", "Ga", "Ga", "Ga", "Ga", "O", "O", "O", "O", "O", "O", "O", "O", "Ga", "Ga", "Ga", "Ga", "Ga", "Ga", "Ga", "Ga", "O", "O", "O", "O", "O", "O", "O", "O", "O", "Al", "Al", "O", "O", "O", "Al", "Al", "O", "O", "Al", "Al", "O", "O", "Al", "O", "Ga", "Al", "Al", "Al", "Al", "Al", "Al", "Al", "Al", "Al", "Al", "Al", "Al", "Al", "Al", "Al", "Al", "Al", "Al", "Al", "Al", "Al", "Al", "Al", "Al", "Al", "Al", "Al"], "cartesian_positions_angstrom": [[0.271, 3.344, -18.037], [2.931, 6.131, -17.834], [1.16, 8.309, -17.648], [-3.817, 7.205, -17.746], [-1.938, 5.202, -17.826], [-1.029, 10.072, -17.632], [-1.976, 2.454, -16.81], [-1.253, 7.56, -16.233], [-4.954, 5.094, -16.159], [2.454, 4.015, -16.11], [-0.433, 4.676, -15.711], [0.712, 1.963, -15.691], [1.271, 6.707, -15.595], [4.609, 5.996, -15.566], [-2.98, 3.296, -14.639], [-4.418, 4.397, -14.517], [-1.545, 4.339, -14.307], [-1.822, 8.084, -13.752], [-2.676, 6.529, -13.157], [0.693, 10.226, -13.033], [1.585, 1.557, -12.998], [1.456, 7.1, -13.001], [2.955, 8.31, -12.999], [-0.142, 8.625, -12.928], [4.359, 6.64, -13.008], [2.91, 3.084, -12.836], [-1.443, 5.285, -12.85], [0.098, 0.246, -12.826], [0.401, 2.99, -12.753], [0.266, 5.725, -12.751], [2.781, 5.801, -12.722], [1.618, 4.409, -12.72], [1.472, 10.072, -11.304], [-1.666, 4.402, -11.239], [-1.531, 1.552, -11.17], [1.644, 1.546, -11.057], [1.455, 7.454, -11.055], [-3.049, 2.934, -11.026], [-1.474, 10.013, -10.883], [0.043, 2.823, -10.908], [-1.524, 7.409, -10.858], [1.587, 4.226, -10.853], [-2.942, 8.729, -10.78], [-0.097, 8.652, -10.795], [-4.557, 5.761, -10.102], [1.528, 5.878, -9.998], [4.564, 5.813, -10.01], [-1.548, 5.823, -9.941], [-3.04, 2.945, -9.069], [0.037, 0.067, -9.038], [-0.032, 2.887, -9.014], [-3.097, 5.767, -9.0], [3.05, 5.943, -8.994], [0.003, 5.826, -8.992], [0.04, 8.718, -8.895], [3.039, 2.874, -8.87], [-1.549, 2.915, -7.93], [1.485, 2.917, -7.888], [1.573, 8.736, -7.88], [-1.499, 8.731, -7.845], [0.013, 11.558, -7.052], [3.039, 5.748, -7.039], [-1.527, 4.52, -7.037], [-3.049, 5.735, -7.033], [-0.003, 5.732, -7.031], [1.513, 4.533, -7.022], [4.568, 4.556, -7.022], [-4.552, 4.523, -6.98], [4.558, 7.16, -6.913], [1.536, 7.15, -6.897], [-1.516, 7.131, -6.894], [-4.573, 7.146, -6.895], [-3.036, 5.965, -5.054], [-0.005, 0.158, -5.057], [0.002, 5.962, -5.058], [3.04, 5.962, -5.058], [-3.038, 8.578, -4.931], [0.0, 2.77, -4.931], [0.0, 8.578, -4.931], [3.038, 8.578, -4.931], [-1.519, 7.369, -4.864], [1.519, 1.561, -4.864], [1.519, 7.369, -4.864], [-1.519, 1.561, -4.864], [-3.038, 4.38, -4.054], [0.0, 10.188, -4.054], [0.0, 4.38, -4.054], [3.038, 4.38, -4.054], [-1.519, 4.423, -3.02], [-4.557, 4.423, -3.02], [1.519, 4.423, -3.02], [4.557, 4.423, -3.02], [-1.519, 7.234, -2.931], [-4.557, 7.234, -2.931], [1.519, 7.234, -2.931], [4.557, 7.234, -2.931], [0.0, 7.276, -1.897], [-3.038, 7.276, -1.897], [3.038, 7.276, -1.897], [0.0, 1.469, -1.897], [-1.519, 4.288, -1.087], [1.519, 10.096, -1.087], [1.519, 4.288, -1.087], [-1.519, 10.096, -1.087], [0.0, 3.079, -1.02], [-3.038, 3.079, -1.02], [3.038, 3.079, -1.02], [0.0, 8.886, -1.02], [0.0, 5.69, -0.913], [-3.038, 5.69, -0.913], [3.038, 5.69, -0.913], [0.0, 11.498, -0.913], [-1.519, 4.504, 0.913], [-4.557, 4.504, 0.913], [1.519, 4.504, 0.913], [4.557, 4.504, 0.913], [-1.519, 7.116, 1.02], [-4.557, 7.116, 1.02], [1.519, 7.116, 1.02], [4.557, 7.116, 1.02], [0.0, 5.907, 1.087], [-3.038, 5.907, 1.087], [3.038, 5.907, 1.087], [0.0, 0.099, 1.087], [-1.519, 2.918, 1.897], [1.519, 8.726, 1.897], [1.519, 2.918, 1.897], [-1.519, 8.726, 1.897], [0.0, 2.961, 2.931], [-3.038, 2.961, 2.931], [3.038, 2.961, 2.931], [0.0, 8.769, 2.931], [0.0, 5.772, 3.02], [-3.038, 5.772, 3.02], [3.038, 5.772, 3.02], [0.0, 11.58, 3.02], [1.519, 5.814, 4.054], [-1.519, 5.814, 4.054], [4.557, 5.814, 4.054], [-4.557, 5.814, 4.054], [0.0, 2.826, 4.864], [3.038, 8.634, 4.864], [-3.038, 8.634, 4.864], [0.0, 8.634, 4.864], [1.519, 1.616, 4.931], [-1.519, 1.616, 4.931], [-1.519, 7.424, 4.931], [1.519, 7.424, 4.931], [1.518, 4.228, 5.052], [-1.514, 4.227, 5.051], [-1.515, 10.036, 5.053], [1.516, 10.036, 5.053], [-3.036, 3.051, 6.883], [3.038, 3.048, 6.888], [0.001, 8.854, 6.9], [0.006, 3.041, 6.902], [-3.037, 5.65, 6.985], [0.003, 5.653, 6.994], [3.044, 5.646, 6.989], [0.003, 11.46, 7.006], [-1.514, 4.446, 7.04], [-4.556, 4.448, 7.047], [1.52, 4.446, 7.045], [4.563, 4.444, 7.048], [3.053, 7.266, 7.831], [-3.043, 7.265, 7.839], [-0.006, 7.261, 7.86], [0.008, 1.454, 7.878], [1.54, 7.288, 8.894], [-1.54, 7.271, 8.918], [4.547, 7.282, 8.923], [-4.535, 7.258, 8.937], [-1.516, 4.346, 9.004], [-1.519, 10.143, 9.021], [1.527, 4.348, 9.017], [1.535, 10.174, 9.028], [-3.019, 4.433, 10.024], [3.042, 4.396, 10.031], [0.0, 4.325, 10.055], [0.006, 10.147, 10.063], [1.434, 7.202, 10.774], [-1.446, 7.245, 10.819], [-1.446, 1.438, 10.829], [-4.643, 7.222, 10.842], [0.008, 8.536, 10.97], [0.002, 2.731, 10.993], [-0.008, 5.936, 10.979], [-3.078, 8.587, 11.028], [-0.007, 0.127, 11.02], [3.066, 8.659, 11.04], [3.058, 5.96, 11.102], [-2.94, 5.902, 11.227], [1.656, 7.27, 12.79], [2.93, 8.619, 12.819], [-3.1, 8.592, 12.851], [-4.393, 7.257, 12.922], [-1.674, 7.468, 12.933], [4.353, 7.385, 12.925], [2.995, 6.024, 13.174], [-2.965, 5.931, 13.255], [3.03, 4.348, 13.404], [-3.811, 4.314, 13.405], [-0.02, 7.218, 13.772], [-0.007, 1.405, 13.902], [5.78, 5.527, 14.586], [0.705, 8.468, 14.844], [1.136, 10.226, 14.944], [2.994, 6.519, 14.944], [-0.672, 5.314, 15.21], [4.314, 5.559, 15.836], [0.233, 2.995, 15.85], [-3.092, 6.393, 15.947], [1.767, 7.414, 15.994], [3.29, 3.203, 16.945], [-3.788, 4.103, 17.351], [1.168, 5.063, 17.308], [-0.872, 6.953, 17.337], [-1.761, 2.153, 17.417], [0.802, 2.607, 18.499], [3.823, 5.559, 18.537], [-1.289, 4.509, 18.804], [1.679, 7.47, 18.708], [-3.343, 6.487, 18.663], [-0.282, 9.458, 18.386], [-1.87, 2.114, 20.116], [1.177, 5.026, 20.022], [-3.839, 4.068, 20.095], [-0.838, 6.944, 20.067], [0.227, 0.204, 19.9], [3.285, 3.135, 19.776], [1.765, 7.443, 21.543], [-1.342, 4.556, 21.539], [-0.237, 9.386, 21.283], [-3.338, 6.505, 21.432], [3.696, 5.462, 21.289], [0.648, 2.57, 21.254]]}}, {"contact_face": "(110)", "contact_strains_percent": [2.9, 1.5], "area_angstrom2": 70.6, "formula": "Al53Ga61O106", "electron_barrier_eV": -0.16, "hole_barrier_eV": 4.35, "interface_energy_J_per_m2": -4.7, "k_mesh": [6, 2, 1], "largest_force_eV_per_angstrom": 0.059, "relaxation_settled": true, "thickest_mixed_layer_angstrom": 1.9, "contact_atoms": 53, "contact_atoms_over_3.6_angstrom_from_the_semiconductors": 24, "structure_from_the_learned_potential": {"lattice_angstrom": [[0.0, 5.808, 0.0], [-12.153, 0.0, 0.0], [-2.085, 1.439, 37.544]], "species": ["Al", "Al", "Al", "Al", "Al", "Al", "Al", "Al", "Al", "Al", "Al", "Al", "Al", "Al", "Al", "O", "O", "O", "O", "O", "O", "O", "O", "Al", "O", "Al", "Al", "Al", "Ga", "Ga", "Ga", "Ga", "O", "O", "O", "O", "O", "O", "O", "O", "Ga", "Ga", "Ga", "Ga", "Ga", "Ga", "O", "Ga", "Ga", "O", "O", "O", "O", "O", "O", "O", "O", "O", "O", "O", "O", "O", "O", "O", "Ga", "Ga", "Ga", "Ga", "Ga", "Ga", "Ga", "Ga", "O", "O", "O", "O", "O", "O", "O", "O", "Ga", "Ga", "Ga", "Ga", "Ga", "Ga", "Ga", "Ga", "O", "O", "O", "O", "O", "O", "O", "O", "O", "O", "O", "O", "O", "O", "O", "O", "Ga", "Ga", "Ga", "Ga", "Ga", "Ga", "Ga", "Ga", "O", "O", "O", "O", "O", "O", "O", "O", "Ga", "Ga", "Ga", "Ga", "Ga", "Ga", "Ga", "Ga", "O", "O", "O", "O", "O", "O", "O", "O", "O", "O", "O", "O", "O", "O", "O", "Ga", "O", "Ga", "Ga", "Ga", "Ga", "Ga", "Ga", "Ga", "O", "O", "O", "O", "O", "O", "O", "O", "Ga", "Ga", "Ga", "Ga", "Ga", "Ga", "O", "O", "O", "Ga", "O", "O", "Ga", "O", "O", "O", "O", "O", "Al", "Al", "Al", "O", "O", "O", "Al", "Al", "O", "O", "O", "Ga", "O", "Al", "Al", "Al", "Al", "Al", "Al", "Al", "Al", "Al", "Al", "Al", "Al", "Al", "Al", "Al", "Al", "Al", "Al", "Al", "Al", "Al", "Al", "Al", "Al", "Al", "Al", "Al", "Al", "Al"], "cartesian_positions_angstrom": [[-4.544, 4.603, -15.931], [-4.545, 1.556, -15.818], [-0.472, 4.387, -15.697], [-8.596, 4.383, -15.708], [-0.55, 1.576, -15.649], [-8.534, 1.577, -15.686], [-10.602, 5.768, -14.55], [-6.487, 0.056, -14.388], [-2.592, 0.052, -14.395], [-2.833, 3.208, -14.422], [-6.248, 3.205, -14.4], [-4.529, 1.495, -13.026], [-7.684, 1.738, -12.816], [-1.431, 1.744, -12.81], [-10.635, 1.498, -12.471], [-12.055, 2.547, -12.279], [-9.211, 2.544, -12.282], [-4.554, 1.728, -11.097], [-7.211, 1.64, -11.031], [-1.901, 1.642, -11.025], [-4.556, 4.19, -10.857], [-7.467, 4.262, -10.845], [-1.646, 4.263, -10.844], [-9.048, 3.413, -10.718], [-10.632, 4.206, -10.739], [-0.064, 3.416, -10.716], [-6.024, 3.053, -10.644], [-3.088, 3.055, -10.639], [-10.633, 0.261, -10.233], [-4.556, 0.078, -10.049], [-7.54, 0.128, -9.966], [-1.573, 0.128, -9.964], [-9.114, 0.054, -9.073], [0.003, 0.054, -9.073], [-9.071, 2.846, -9.012], [-0.043, 2.848, -9.01], [-6.02, 0.103, -8.971], [-3.092, 0.104, -8.97], [-6.044, 2.896, -8.864], [-3.069, 2.898, -8.86], [-10.633, 2.921, -7.958], [-7.603, 2.928, -7.842], [-1.51, 2.928, -7.84], [-4.558, 2.939, -7.755], [-9.135, 5.761, -7.088], [-12.131, 5.761, -7.087], [-10.632, 4.526, -7.1], [-6.078, 5.756, -7.015], [-3.037, 5.756, -7.014], [-7.605, 4.56, -7.057], [-1.508, 4.561, -7.056], [-4.557, 4.556, -6.948], [-10.633, 1.356, -6.963], [-7.598, 1.342, -6.915], [-1.513, 1.342, -6.914], [-4.557, 1.339, -6.859], [-3.021, 0.154, -5.066], [0.015, 0.145, -5.103], [-9.128, 0.145, -5.103], [-6.093, 0.154, -5.066], [-3.038, 2.77, -4.931], [0.0, 2.77, -4.931], [-9.115, 2.77, -4.931], [-6.076, 2.77, -4.931], [-1.519, 1.561, -4.864], [-10.634, 1.561, -4.864], [-7.596, 1.561, -4.864], [-4.557, 1.561, -4.864], [-3.038, 4.38, -4.054], [0.0, 4.38, -4.054], [-9.115, 4.38, -4.054], [-6.076, 4.38, -4.054], [-1.519, 4.423, -3.02], [-10.634, 4.423, -3.02], [-7.596, 4.423, -3.02], [-4.557, 4.423, -3.02], [-1.519, 1.426, -2.931], [-10.634, 1.426, -2.931], [-7.596, 1.426, -2.931], [-4.557, 1.426, -2.931], [0.0, 1.469, -1.897], [-9.115, 1.469, -1.897], [-6.076, 1.469, -1.897], [-3.038, 1.469, -1.897], [-1.519, 4.288, -1.087], [-10.634, 4.288, -1.087], [-7.596, 4.288, -1.087], [-4.557, 4.288, -1.087], [0.0, 3.079, -1.02], [-9.115, 3.079, -1.02], [-6.076, 3.079, -1.02], [-3.038, 3.079, -1.02], [0.0, 5.69, -0.913], [-9.115, 5.69, -0.913], [-6.076, 5.69, -0.913], [-3.038, 5.69, -0.913], [-1.519, 4.504, 0.913], [-10.634, 4.504, 0.913], [-7.596, 4.504, 0.913], [-4.557, 4.504, 0.913], [-1.519, 1.308, 1.02], [-10.634, 1.308, 1.02], [-7.596, 1.308, 1.02], [-4.557, 1.308, 1.02], [0.0, 0.099, 1.087], [-9.115, 0.099, 1.087], [-6.076, 0.099, 1.087], [-3.038, 0.099, 1.087], [-1.519, 2.918, 1.897], [-10.634, 2.918, 1.897], [-7.596, 2.918, 1.897], [-4.557, 2.918, 1.897], [0.0, 2.961, 2.931], [-9.115, 2.961, 2.931], [-6.076, 2.961, 2.931], [-3.038, 2.961, 2.931], [0.0, 5.772, 3.02], [-9.115, 5.772, 3.02], [-6.076, 5.772, 3.02], [-3.038, 5.772, 3.02], [-10.634, 0.006, 4.054], [-7.596, 0.006, 4.054], [-4.557, 0.006, 4.054], [-1.519, 0.006, 4.054], [0.0, 2.826, 4.864], [-9.115, 2.826, 4.864], [-6.076, 2.826, 4.864], [-3.038, 2.826, 4.864], [-10.634, 1.616, 4.931], [-7.596, 1.616, 4.931], [-4.557, 1.616, 4.931], [-1.519, 1.616, 4.931], [-10.626, 4.235, 5.074], [-7.579, 4.236, 5.086], [-4.557, 4.239, 5.095], [-1.543, 4.236, 5.079], [-0.016, 3.064, 6.888], [-9.092, 3.056, 6.919], [-3.063, 3.044, 6.956], [-6.056, 3.035, 6.955], [-0.023, 5.632, 7.005], [-9.09, 5.631, 7.044], [-6.059, 5.675, 7.059], [-10.631, 4.451, 7.01], [-3.059, 5.667, 7.083], [-1.556, 4.447, 7.026], [-7.554, 4.444, 7.042], [-4.567, 4.448, 7.066], [-0.045, 1.461, 7.771], [-9.055, 1.459, 7.826], [-3.084, 1.473, 7.938], [-6.045, 1.464, 7.951], [-10.653, 1.476, 8.803], [-1.504, 1.497, 8.933], [-10.651, 4.343, 8.98], [-7.587, 1.458, 8.989], [-1.542, 4.325, 9.008], [-7.536, 4.334, 9.031], [-4.562, 1.448, 9.092], [-4.574, 4.376, 9.095], [-9.1, 4.325, 9.932], [-0.016, 4.416, 9.95], [-3.035, 4.365, 10.058], [-6.074, 4.356, 10.124], [-10.576, 1.47, 10.627], [-1.549, 1.59, 10.82], [-9.165, 2.758, 10.903], [-0.056, 0.216, 10.927], [-9.138, 0.119, 10.921], [-7.606, 1.625, 10.914], [-3.005, 2.78, 11.015], [-12.114, 2.866, 11.081], [-4.546, 1.601, 11.054], [-6.084, 2.764, 11.112], [-2.942, 0.088, 11.152], [-6.154, 0.055, 11.282], [-10.691, 1.346, 12.657], [-10.742, 4.615, 12.698], [-9.318, 5.756, 12.748], [-11.4, 3.002, 12.784], [-12.108, 5.848, 12.79], [-7.865, 1.197, 12.97], [-1.341, 1.333, 12.992], [-4.27, 1.234, 12.962], [-2.802, 0.056, 13.021], [-6.566, 5.612, 13.083], [-1.353, 4.65, 13.136], [-8.031, 4.531, 13.161], [-11.931, 2.968, 14.509], [-4.725, 4.469, 14.628], [-11.954, 0.131, 14.689], [-4.621, 1.758, 14.66], [-8.365, 1.578, 14.782], [-1.01, 1.577, 14.837], [-8.46, 4.268, 14.924], [-0.927, 4.428, 14.904], [-10.477, 0.107, 15.872], [-10.623, 2.98, 16.073], [-2.892, 0.09, 16.102], [-6.521, 0.102, 16.113], [-6.542, 2.964, 16.218], [-2.747, 3.03, 16.238], [-0.575, 1.547, 17.608], [-8.706, 1.551, 17.634], [-4.611, 1.557, 17.642], [-0.53, 4.49, 17.652], [-8.665, 4.485, 17.65], [-4.647, 4.466, 17.613], [-10.706, 0.109, 18.994], [-6.643, 0.115, 18.909], [-2.568, 0.099, 19.003], [-10.696, 3.026, 18.975], [-6.643, 3.0, 19.004], [-2.555, 3.044, 19.008], [-8.644, 4.473, 20.378], [-4.616, 4.476, 20.365], [-0.548, 4.441, 20.497], [-8.73, 1.583, 20.379], [-4.525, 1.589, 20.369], [-0.556, 1.604, 20.363]]}, "structure_relaxed_in_r2scan": {"lattice_angstrom": [[0.0, 5.808, 0.0], [-12.153, 0.0, 0.0], [-1.927, 1.38, 37.415]], "species": ["Al", "Al", "Al", "Al", "Al", "Al", "Al", "Al", "Al", "Al", "Al", "Al", "Al", "Al", "Al", "O", "O", "O", "O", "O", "O", "O", "O", "Al", "O", "Al", "Al", "Al", "Ga", "Ga", "Ga", "Ga", "O", "O", "O", "O", "O", "O", "O", "O", "Ga", "Ga", "Ga", "Ga", "Ga", "Ga", "O", "Ga", "Ga", "O", "O", "O", "O", "O", "O", "O", "O", "O", "O", "O", "O", "O", "O", "O", "Ga", "Ga", "Ga", "Ga", "Ga", "Ga", "Ga", "Ga", "O", "O", "O", "O", "O", "O", "O", "O", "Ga", "Ga", "Ga", "Ga", "Ga", "Ga", "Ga", "Ga", "O", "O", "O", "O", "O", "O", "O", "O", "O", "O", "O", "O", "O", "O", "O", "O", "Ga", "Ga", "Ga", "Ga", "Ga", "Ga", "Ga", "Ga", "O", "O", "O", "O", "O", "O", "O", "O", "Ga", "Ga", "Ga", "Ga", "Ga", "Ga", "Ga", "Ga", "O", "O", "O", "O", "O", "O", "O", "O", "O", "O", "O", "O", "O", "O", "O", "Ga", "O", "Ga", "Ga", "Ga", "Ga", "Ga", "Ga", "Ga", "O", "O", "O", "O", "O", "O", "O", "O", "Ga", "Ga", "Ga", "Ga", "Ga", "Ga", "O", "O", "O", "Ga", "O", "O", "Ga", "O", "O", "O", "O", "O", "Al", "Al", "Al", "O", "O", "O", "Al", "Al", "O", "O", "O", "Ga", "O", "Al", "Al", "Al", "Al", "Al", "Al", "Al", "Al", "Al", "Al", "Al", "Al", "Al", "Al", "Al", "Al", "Al", "Al", "Al", "Al", "Al", "Al", "Al", "Al", "Al", "Al", "Al", "Al", "Al"], "cartesian_positions_angstrom": [[-4.588, 4.602, -15.796], [-4.59, 1.588, -15.762], [-0.557, 4.422, -15.648], [-8.658, 4.418, -15.71], [-0.559, 1.577, -15.599], [-8.66, 1.606, -15.667], [-10.67, 5.695, -14.485], [-6.552, 0.085, -14.422], [-2.58, 0.052, -14.355], [-2.75, 3.18, -14.432], [-6.345, 3.194, -14.412], [-4.482, 1.523, -13.027], [-7.655, 1.738, -12.792], [-1.431, 1.743, -12.78], [-10.618, 1.449, -12.506], [-12.025, 2.495, -12.25], [-9.206, 2.491, -12.248], [-4.539, 1.734, -11.06], [-7.212, 1.635, -10.992], [-1.839, 1.681, -10.954], [-4.552, 4.197, -10.825], [-7.484, 4.242, -10.8], [-1.619, 4.258, -10.798], [-9.051, 3.366, -10.708], [-10.636, 4.165, -10.664], [-0.068, 3.348, -10.704], [-6.014, 3.048, -10.669], [-3.081, 3.061, -10.66], [-10.627, 0.246, -10.204], [-4.548, 0.086, -10.053], [-7.531, 0.113, -9.966], [-1.561, 0.126, -9.963], [-9.096, 0.064, -9.024], [0.001, 0.07, -9.016], [-9.067, 2.846, -8.966], [-0.038, 2.853, -8.955], [-6.013, 0.098, -8.943], [-3.084, 0.104, -8.943], [-6.041, 2.906, -8.858], [-3.067, 2.917, -8.849], [-10.628, 2.926, -7.943], [-7.586, 2.927, -7.845], [-1.521, 2.93, -7.837], [-4.555, 2.943, -7.771], [-9.124, 5.754, -7.087], [-12.134, 5.753, -7.085], [-10.627, 4.522, -7.041], [-6.07, 5.749, -7.021], [-3.037, 5.75, -7.021], [-7.595, 4.544, -6.997], [-1.511, 4.546, -6.991], [-4.554, 4.544, -6.906], [-10.628, 1.359, -6.913], [-7.592, 1.346, -6.876], [-1.518, 1.346, -6.873], [-4.556, 1.344, -6.837], [-3.025, 0.161, -5.034], [0.015, 0.154, -5.064], [-9.124, 0.153, -5.065], [-6.088, 0.161, -5.035], [-3.038, 2.77, -4.931], [0.0, 2.77, -4.931], [-9.115, 2.77, -4.931], [-6.076, 2.77, -4.931], [-1.519, 1.561, -4.864], [-10.634, 1.561, -4.864], [-7.596, 1.561, -4.864], [-4.557, 1.561, -4.864], [-3.038, 4.38, -4.054], [0.0, 4.38, -4.054], [-9.115, 4.38, -4.054], [-6.076, 4.38, -4.054], [-1.519, 4.423, -3.02], [-10.634, 4.423, -3.02], [-7.596, 4.423, -3.02], [-4.557, 4.423, -3.02], [-1.519, 1.426, -2.931], [-10.634, 1.426, -2.931], [-7.596, 1.426, -2.931], [-4.557, 1.426, -2.931], [0.0, 1.469, -1.897], [-9.115, 1.469, -1.897], [-6.076, 1.469, -1.897], [-3.038, 1.469, -1.897], [-1.519, 4.288, -1.087], [-10.634, 4.288, -1.087], [-7.596, 4.288, -1.087], [-4.557, 4.288, -1.087], [0.0, 3.079, -1.02], [-9.115, 3.079, -1.02], [-6.076, 3.079, -1.02], [-3.038, 3.079, -1.02], [0.0, 5.69, -0.913], [-9.115, 5.69, -0.913], [-6.076, 5.69, -0.913], [-3.038, 5.69, -0.913], [-1.519, 4.504, 0.913], [-10.634, 4.504, 0.913], [-7.596, 4.504, 0.913], [-4.557, 4.504, 0.913], [-1.519, 1.308, 1.02], [-10.634, 1.308, 1.02], [-7.596, 1.308, 1.02], [-4.557, 1.308, 1.02], [0.0, 0.099, 1.087], [-9.115, 0.099, 1.087], [-6.076, 0.099, 1.087], [-3.038, 0.099, 1.087], [-1.519, 2.918, 1.897], [-10.634, 2.918, 1.897], [-7.596, 2.918, 1.897], [-4.557, 2.918, 1.897], [0.0, 2.961, 2.931], [-9.115, 2.961, 2.931], [-6.076, 2.961, 2.931], [-3.038, 2.961, 2.931], [0.0, 5.772, 3.02], [-9.115, 5.772, 3.02], [-6.076, 5.772, 3.02], [-3.038, 5.772, 3.02], [-10.634, 0.006, 4.054], [-7.596, 0.006, 4.054], [-4.557, 0.006, 4.054], [-1.519, 0.006, 4.054], [0.0, 2.826, 4.864], [-9.115, 2.826, 4.864], [-6.076, 2.826, 4.864], [-3.038, 2.826, 4.864], [-10.634, 1.616, 4.931], [-7.596, 1.616, 4.931], [-4.557, 1.616, 4.931], [-1.519, 1.616, 4.931], [-10.631, 4.227, 5.043], [-7.582, 4.228, 5.051], [-4.559, 4.232, 5.06], [-1.544, 4.228, 5.046], [-0.021, 3.059, 6.861], [-9.097, 3.051, 6.884], [-3.062, 3.044, 6.919], [-6.062, 3.036, 6.919], [-0.028, 5.644, 6.954], [-9.094, 5.644, 6.986], [-6.066, 5.684, 7.011], [-10.634, 4.459, 7.015], [-3.06, 5.681, 7.033], [-1.56, 4.452, 7.034], [-7.56, 4.449, 7.05], [-4.57, 4.457, 7.077], [-0.059, 1.456, 7.785], [-9.054, 1.455, 7.836], [-3.086, 1.474, 7.954], [-6.054, 1.462, 7.961], [-10.656, 1.473, 8.78], [-1.512, 1.511, 8.935], [-10.656, 4.349, 8.954], [-7.593, 1.457, 8.98], [-1.552, 4.348, 8.987], [-7.545, 4.345, 9.006], [-4.568, 1.447, 9.069], [-4.582, 4.385, 9.061], [-9.106, 4.315, 9.94], [-0.023, 4.403, 9.954], [-3.049, 4.385, 10.063], [-6.078, 4.363, 10.126], [-10.58, 1.444, 10.618], [-1.559, 1.607, 10.87], [-9.169, 2.737, 10.86], [-0.067, 0.214, 10.881], [-9.141, 0.105, 10.905], [-7.608, 1.609, 10.968], [-3.024, 2.788, 10.967], [-12.113, 2.864, 11.055], [-4.549, 1.601, 11.094], [-6.087, 2.755, 11.064], [-2.986, 0.104, 11.143], [-6.164, 0.053, 11.281], [-10.702, 1.336, 12.6], [-10.762, 4.615, 12.612], [-9.332, 5.746, 12.752], [-11.366, 2.995, 12.768], [-12.129, 5.835, 12.761], [-7.876, 1.179, 12.951], [-1.355, 1.333, 12.915], [-4.249, 1.277, 12.982], [-2.823, 0.057, 13.041], [-6.577, 5.567, 13.105], [-1.386, 4.656, 13.083], [-8.055, 4.508, 13.155], [-11.965, 2.97, 14.445], [-4.752, 4.446, 14.641], [-11.985, 0.128, 14.624], [-4.626, 1.767, 14.682], [-8.447, 1.572, 14.8], [-1.035, 1.587, 14.816], [-8.53, 4.263, 14.912], [-0.975, 4.42, 14.865], [-10.564, 0.088, 15.904], [-10.664, 2.984, 16.052], [-2.855, 0.104, 16.092], [-6.532, 0.148, 16.094], [-6.55, 2.963, 16.148], [-2.729, 3.028, 16.22], [-0.53, 1.551, 17.53], [-8.697, 1.529, 17.537], [-4.582, 1.566, 17.588], [-0.449, 4.457, 17.578], [-8.632, 4.464, 17.569], [-4.621, 4.465, 17.518], [-10.668, 0.095, 18.903], [-6.601, 0.115, 18.901], [-2.489, 0.084, 18.952], [-10.662, 2.985, 18.937], [-6.602, 2.99, 18.935], [-2.477, 3.015, 18.975], [-8.583, 4.433, 20.266], [-4.538, 4.452, 20.227], [-0.48, 4.434, 20.472], [-8.633, 1.545, 20.255], [-4.45, 1.56, 20.277], [-0.489, 1.552, 20.312]]}}], "notes_on_the_results": {"notes": ["in cells 1 and 2 one or more of the contact's atoms have at least four O neighbours, as in their oxide, which the mixed layer's thickness can miss; the barrier is that of this reacted interface", "in cells 1 and 2 the two interfaces together hold much more O than the semiconductor's formula gives, as the search could add and remove atoms; a real contact with less O to draw on could have another barrier", "at electron barriers under 0.31 eV the Fermi level is inside r²SCAN's own conduction band, whose electrons may hold the barrier up", "in all of its cells the two crystals have mixed, so the interface isn't abrupt: the barrier there is that of the mixed layer found, and not of the contact's own crystal and face, and the interface energy includes the heat of that reaction, as far as this thin cell and short search let it go", "the search could add or remove atoms at the chemical potentials given, as if from a reservoir, and the interface energy includes what that gained; had the two crystals been their only source, with pure elements left over, the same cells would give −1.87 J/m², or less if those elements reacted in turn", "the valence edge is the highest level on the k-mesh, without spin–orbit coupling, so the gap and the hole barrier may be a little over this method's converged values"]}, "run_times": ["structure search with the learned potential PET-MAD, 7 runs (179 to 245 atoms): 511 to 1,112 s each on 16 vCPUs (Intel Xeon).", "r²SCAN relaxation, 2 runs (220 to 236 atoms): 214 to 281 s each on 16 vCPUs (AMD EPYC, Intel Xeon).", "r²SCAN single point (236 atoms): 3,682 s on 16 vCPUs (Intel Xeon).", "r²SCAN single point (220 atoms): 174 s on 16 vCPUs (AMD EPYC)."]}